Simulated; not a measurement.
{"formula": "MnPt6Cu", "space_group": "Fm-3m", "property": "plasma frequency and Fermi velocity", "method": {"name": "r²SCAN", "program": "The DFT code and BoltzTraP2 26.3.1", "known_error": "In our tests on 28 metals, its plasma frequencies missed the measured ones by 13% in the median and were mostly too high, most of all in the magnets Fe and FeSn, at 1.7 and 2.6 times the measured."}, "notes": ["BoltzTraP2 interpolated the bands from 3888 irreducible k-points. The sums over the Fermi surface are at 300 K, without spin–orbit coupling. The plasma frequency is Drude's, unscreened. All electrons are taken to have one mean free path λ, which isn't calculated. Correlations that make electrons heavier are left out.", "These are the figures of the magnetic order that is given, and can change much with that order.", "The remaining notes are on the crystal's structure and ground state.", "A non-collinear magnetic order, of which none was calculated, may be lower.", "r²SCAN can give a metal moments that are too large, or that the real one lacks, and can choose the wrong order."], "caution": "The crystal's structure or ground state is in some doubt; see the notes after the results.", "values": {"plasma_frequency_eV": 5.46, "rms_fermi_velocity_1e5_m_per_s": 4.45, "resistivity_times_mean_free_path_1e-16_ohm_m2": 8.0}, "structure": {"cell": {"a": 7.778}, "sites": [["Mn", "4a", 0, 0, 0], ["Pt", "24d", 0, 0.25, 0.25], ["Cu", "4b", 0.5, 0.5, 0.5]], "relaxed_in": "r²SCAN", "starting_structure": "a calculated one from the Materials Project"}, "ground_state": {"method": "r²SCAN", "program": "dft", "energy_above_hull_meV_per_atom": 15, "magnetic_order": "antiferromagnetic"}, "notes_on_the_results": {"notes": ["On their own k-mesh, these sums have 0.85 states per eV and atom at the Fermi level.", "The remaining notes are on the crystal's structure and ground state.", "Another structure of this formula, one from Alexandria in space group P4/mmm, lies 14 meV per atom below the crystal."]}, "run_times": {"this_property": ["r²SCAN single point with band energies, 33 runs (16 atoms, 392 k-points, spin-polarised): from 24 s (bands at 40 k-points) to 81 s (bands at 299 k-points) on 16 vCPUs (AMD EPYC), summing to 33 min.", "BoltzTraP2, band interpolation and Boltzmann transport, 5 runs (16 atoms, 26 bands): from 7 s (40 irreducible k-points) to 23 s (1,443 irreducible k-points) on 4 vCPUs (AMD EPYC), summing to 60 s.", "BoltzTraP2, band interpolation and Boltzmann transport (16 atoms, 26 bands, 3,888 irreducible k-points): 99 s on 32 vCPUs (AMD EPYC).", "Together these used 9.8 vCPU-hours."]}}